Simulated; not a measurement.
{"formula": "CaBe2As2", "space_group": "P-3m1", "property": "refractive index and optical absorption", "method": {"name": "r²SCAN by independent particles, moved to HSE06's gap, without excitons, local fields, phonons or spin–orbit coupling", "program": "dft", "known_error": "In our tests on 54 crystals with direct gaps over 1.2 eV, it missed the refractive index measured below the gap by 3% on average, while Abbe numbers were about a quarter too high, and absorption near the edge was often only half the measured."}, "notes": ["The onsets share the error of HSE06's gap. In our tests on 150 semiconductors to which it gave 1 to 4 eV, HSE06 missed the measured gap by 0.3 eV on average, and was up to about 1 eV too narrow in ionic ones."], "caution": "Some of these results are doubtful; see the notes after them.", "values": {"refractive_index_at_long_wavelengths": 2.97, "electronic_permittivity": 8.84, "refractive_index_at_589_nm": 3.34, "refractive_index_at_589_nm_by_polarisation": {"across c": 3.25, "along c": 3.5}, "birefringence_at_long_wavelengths": 0.128, "birefringence_at_589_nm": 0.246, "abbe_number": null, "onset_of_direct_absorption_at_1_per_μm_eV": 2.46, "onset_above_band_gap_eV": 1.21, "onset_of_direct_absorption_at_10_per_μm_eV": 2.85, "direct_absorption_at_589_nm_per_μm": 0.045, "efficiency_of_an_ideal_solar_cell_0.5_μm_thick_by_direct_absorption_percent": 6.6}, "structure": {"cell": {"a": 3.873, "c": 6.788}, "sites": [["Ca", "1a", 0, 0, 0], ["Be", "2d", "1/3", "2/3", 0.3766], ["As", "2d", "1/3", "2/3", 0.7193]], "relaxed_in": "r²SCAN", "starting_structure": "a calculated one from the Materials Project"}, "ground_state": {"method": "r²SCAN", "program": "dft", "energy_above_hull_meV_per_atom": 0, "magnetic_order": "none"}, "notes_on_the_results": {"notes": ["Every transition is moved up by 0.36 eV, which makes the least direct gap 2.09 eV, as in HSE06. The band gap in HSE06 is 1.26 eV, and without phonons nothing is absorbed between the two.", "The transition across r²SCAN's least direct gap, at Γ, is weak: its Kane energy 2|p|²/m is 0.38 eV, as a mean over polarisations (0.57 across c and 0.00 along c). That is summed over the 2 transitions within about 0.03 eV of the lowest. The first transition at that point whose mean Kane energy is 1 eV or more lies 0.38 eV higher.", "Direct absorption that is under 1 per μm, but can still matter in a thick piece, begins at the least direct gap of 2.09 eV.", "Some polarisation reaches 1 per μm at 2.44 eV, and at 2.77 eV all of them do, a spread of 0.33 eV. By axis, it is first reached at 2.77 eV across c and 2.44 eV along c.", "Up to 9 eV, the mean ε₂, smoothed, has peaks of 18 at 4.6 eV and 15 at 5.9 eV.", "Light of 589 nm lies above the direct gap, so the index there is the real part of a complex one, which we haven't tested and which can change fast with the wavelength. The mean index rises by 0.4365 from 656 to 486 nm, for an Abbe number of 5.4, which doesn't count, since the crystal absorbs at or near those wavelengths.", "Sunlight (AM1.5G) offers 37.3 mA/cm² above the band gap of 1.26 eV, of which a film 500 nm thick on a mirror, with no reflection at its front, absorbs 7.8 by direct transitions. With only the radiative loss of a perfect absorber with that gap, a film's efficiency would be 6.6%. With so indirect a gap a real film also absorbs with a phonon's help, as silicon does, and could be far more efficient.", "Spin–orbit coupling, which is left out, narrows the least direct gap by 0.11 eV, and may move the onsets by as much.", "The remaining notes are on the crystal's structure and ground state.", "At its size, the gap in r²SCAN is typically 20 to 40% too narrow, by our tests, and can be under half the real one."]}, "run_times": {"this_property": ["HSE06 single point with band energies (5 atoms, 196 k-points, bands at 2 k-points): 12 s on 16 vCPUs (AMD EPYC).", "r²SCAN single point with independent-particle optics, 2 runs (5 atoms, 450 k-points): 7 s (1 k-point for the optics, 14 empty bands) and 63 s (24 empty bands) on 4 vCPUs (AMD EPYC).", "Together these used 7.9 vCPU-minutes."]}}